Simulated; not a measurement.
{"formula": "KH2PO2", "space_group": "C2/c", "property": "spin–orbit splittings at the band edges", "method": {"name": "r²SCAN with spin–orbit coupling", "program": "dft", "known_error": "In our tests on 11 semiconductors with no atom heavier than tellurium, r²SCAN's split-off energies were typically 5% under the measured ones (in Carrier and Wei, arXiv:cond-mat/0403409), while its gaps are usually too narrow, and its spin splittings have had only one test against measurement (Sakano et al., arXiv:1205.3005)."}, "notes": ["The bands, and so the gap, were made self-consistent with spin–orbit coupling, with no atom moved.", "The crystal has an inversion, which with time reversal keeps every level twofold, so no band's spins are split.", "Coordinates of k are in the reciprocal axes of the conventional cell.", "The remaining notes are on the crystal's structure and ground state.", "The gap in r²SCAN is typically 20 to 30% too narrow, by our tests."], "structure": {"cell": {"a": 7.325, "b": 7.235, "c": 7.164, "beta": 117.08}, "sites": [["K", "4e", 0, 0.1428, 0.25], ["H", "8f", 0.1331, 0.4457, 0.9064], ["P", "4e", 0, 0.6781, 0.25], ["O", "8f", 0.1216, 0.2143, 0.6643]], "relaxed_in": "r²SCAN", "starting_structure": "a measured one from the Crystallography Open Database"}, "values": {"r²SCAN_gap_without_the_coupling_eV": 5.71, "r²SCAN_gap_with_the_coupling_eV": 5.71, "valence_top_at": "zone-boundary point k = (0, 1, 0)", "conduction_bottom_at": "zone-boundary point k = (0, 1, 0)", "valence_spin_splitting_meV": 0, "valence_spin_splitting_coefficient_α_eV_Å": 0, "conduction_spin_splitting_meV": 0, "conduction_spin_splitting_coefficient_α_eV_Å": 0}, "ground_state": {"method": "r²SCAN", "program": "dft", "energy_above_hull_meV_per_atom": 35, "magnetic_order": "none"}, "notes_on_the_results": {"notes": ["Without the coupling, neither edge is a threefold level that lies clear of the other bands, so no split-off energy is given."]}, "run_times": {"this_property": ["r²SCAN+SOC single point with band energies (12 atoms, 75 k-points, with a search for the band edges over many further k-points): 9 s on 16 vCPUs (AMD EPYC)."]}}